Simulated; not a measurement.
{"formula": "Er2NiAs2", "space_group": "P6_3/mmc", "property": "plasma frequency and Fermi velocity", "method": {"name": "r²SCAN", "program": "Our DFT code and BoltzTraP2 26.3.1", "known_error": "In our tests on 28 metals, its plasma frequencies missed the measured ones by 13% in the median and were mostly too high, most of all in the magnets Fe and FeSn, at 1.7 and 2.6 times the measured."}, "notes": ["BoltzTraP2 interpolated the bands from 1344 irreducible k-points. The sums over the Fermi surface are at 300 K, without spin–orbit coupling. The plasma frequency is Drude's, unscreened. All electrons are taken to have one mean free path λ, which isn't calculated. Correlations that make electrons heavier are left out.", "The remaining notes are on the crystal's structure and ground state.", "Er is calculated as trivalent, with its 4f electrons held in the core, so their moment and levels are left out. Its PAW file is pslibrary's, regenerated with an added f projector that was set by agreement with VASP."], "structure": {"cell": {"a": 4.049, "c": 14.034}, "sites": [["Er", "4f", "1/3", "2/3", 0.6175], ["Ni", "2b", 0, 0, 0.25], ["As", "2a", 0, 0, 0], ["As", "2c", "1/3", "2/3", 0.25]], "relaxed_in": "r²SCAN", "starting_structure": "a calculated one from the Materials Project"}, "values": {"plasma_frequency_eV": 2.1, "rms_fermi_velocity_1e5_m_per_s": 3.99, "resistivity_times_mean_free_path_1e-16_ohm_m2": 48.2, "lowest_plasma_frequency_eV": 1.69, "highest_plasma_frequency_eV": 2.28, "resistivity_times_mean_free_path_along_best_axis_1e-16_ohm_m2": 42.9, "resistivity_times_mean_free_path_along_worst_axis_1e-16_ohm_m2": 64.2}, "ground_state": {"method": "r²SCAN", "program": "our DFT code", "energy_above_hull_meV_per_atom": 27, "magnetic_order_without_4f_moments": "none"}, "notes_on_the_results": {"notes": ["The plasma frequency is 2.28 eV in the ab plane and 1.69 along c, with a root mean square of 2.10. On their own k-mesh, these sums have 0.21 states per eV and atom at the Fermi level.", "The resistivity times λ is 42.9 × 10⁻¹⁶ Ω m² in the ab plane and 64.2 along c, with a harmonic mean of 48.2."]}, "run_times": {"this_property": ["Our DFT code, r²SCAN single point with band energies (10 atoms, 300 k-points, bands at 57 k-points): 21 s on 4 vCPUs (AMD EPYC).", "Our DFT code, r²SCAN single point with band energies, 8 runs (10 atoms, 300 k-points): from 11 s (bands at 90 k-points) to 29 s (bands at 1,344 k-points) on 16 vCPUs (AMD EPYC), summing to 2.3 min.", "BoltzTraP2, band interpolation and Boltzmann transport, 5 runs (10 atoms, 6 bands): from 3 s (57 irreducible k-points) to 16 s (1,344 irreducible k-points) on 4 vCPUs (AMD EPYC), summing to 30 s.", "Together these used 41 vCPU-minutes."]}}